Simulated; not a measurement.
{"property": "capture of carriers at a defect's level", "host": "α-Al₂O₃", "formula": "Al2O3", "space_group": "R-3c", "defect": "C on a site of Al next to La on a site of Al", "symbol": "C_Al–La_Al", "level": "(0/-1)", "series": ["Capture at the levels of C_Al–La_Al in α-Al₂O₃", "Capture at the (0/-1) level of C_Al in α-Al₂O₃, alone and with a neighbouring defect", "Capture at the (0/-1) level of La_Al in α-Al₂O₃, alone and with a neighbouring defect"], "method": "Every value is calculated by DFT, and not measured, in our plane-wave PAW DFT code. Each is under its method's name: the screened hybrid HSE06; DD-r²SCAN, which is r²SCAN with a share of 1/ε∞ = 0.322 of unscreened exact exchange; the middle-range hybrid HISS; or plain r²SCAN, whose gap is too narrow. The cell has 190 sites, on r²SCAN's lattice, with one mean-value k-point and smooth cutoffs centred on 510 eV (HSE06 and HISS) and 540 eV (DD-r²SCAN and r²SCAN). Each charge's start came from a search of many sites, shapes and spins in r²SCAN and HSE06, on an earlier build. HSE06 relaxed those starts. To find two states that a downhill path joins, one charge's structure is then given the other charge and relaxed. Each method relaxed both states at those spins, and followed each along the line through the minima, with closed shells kept unpolarised. Lower electronic states were searched for at both minima's structures, and not at the other points. The points take a looser SCF tolerance than the default, which moved a test's energy by under 0.2 meV. Where the carrier leaves its orbital on the defect, the difference of the two curves is extended as a straight line. Levels have Kumagai and Oba's correction (Phys. Rev. B 89, 195205), and count from that method's own band edges. The ions beyond the cell are added, as a second vibration that a point charge displaces, to the relaxation energies, Huang–Rhys factors, light, barriers and cross-sections. Cross-sections follow Alkauskas, Yan and Van de Walle (Phys. Rev. B 90, 075202), on each method's anharmonic curves. All take HSE06's electron–phonon coupling with the bands within 26 meV of the edge, uncorrected for the cell's charge, and a point charge's Sommerfeld factor at HSE06's harmonic mean mass. That analysis is by our own code. There is no spin–orbit coupling, dispersion term, vibrational entropy or narrowing of the gap by vibrations.", "lab_check": {"result": "This kind missed most of the marks that were set before it was compared with measurements. Only its levels passed. The figures are HSE06's, mostly for Si, Ge and GaN, and no gate oxide or silicon nitride was checked.", "levels": "Passed in HSE06 and DD-r²SCAN, and missed in the other two. 55 of 57 were found, and missed by 0.13 eV on average (10% of the gap), and by up to 0.67. DD-r²SCAN's missed by 0.13, HISS's by 0.18 and r²SCAN's by 0.28. Differences within a host missed by 0.14 eV, which is 90% of their mean size, though those over 0.2 eV had the right sign in 93% of pairs. The only three in oxides (Ga₂O₃ and ZnO) were all about 0.4 eV too shallow (34 to 71% of their depth). HSE06's gaps of GaN and AlN are 8% too narrow, and the other hybrids' 5 to 16% too wide. Oxides' gaps may be further off.", "relaxation_energies": "Missed. 20 were too large by 0.17 eV on average (53% of the measured mean), as an offset and not a factor, and the other hybrids' were larger still. In GaN about 0.07 eV of that comes from how the measured ones are defined. Changes within a host were good to 28%, and those over 0.1 eV had the right sign in 96% of pairs. Ten phonon energies were 37% too low, largely as they leave out the ions beyond the cell.", "light": "Missed. All 16 energies were too low, by 0.45 eV on average (17%; DD-r²SCAN's missed by 12% and HISS's by 11%) and by up to 1.3 in ZnO, though changes over 0.2 eV within a host all had the right sign. Ten widths in GaN were within 11% on average, but their order was unreliable.", "cross_sections": "Missed badly. 30 of 44 got a value. The 16 that release under three times their relaxation energy were off by a median factor of 10, and by up to 10⁵. The other 14 were off by a median factor of about 6,000, and by up to 10¹⁰ or more, nearly all too low, as were all 7 at attractive centres.", "barriers": "Missed. The cross-sections' own had a value for only 11, which missed by 0.02 eV on average, or as much as their size. Of the 16 classical barriers on the curves, 8 were under 0.1 eV, and the rest were 0.12 to 2.3 eV. So a high barrier or a small cross-section here doesn't show that the real capture is slow."}, "known_error": "A random sample, of 69 levels of 25 defects, was repeated in HSE06 in a cell about twice as large, at one k-point. In gaps over 2 eV the levels moved by 0.3% of the gap on average, the relaxation energies by 1.5% of their mean and the barriers by 5% of theirs. In narrower gaps those were 1.3%, 7% and 27%, the last mostly in a few cases. Cross-sections typically moved under twofold, but at worst by over 10⁵ (in Ge). By the later, fuller set of those repeats, about one in nine distances between the minima, and one in seven Huang–Rhys factors, moved by 10% or more. Searching 26 crossings in all coordinates changed their barriers by about 20% of their mean, and lowered 5 by over 0.1 eV. In a small cell, VASP's HSE06 repeated 172 sums of the two relaxation energies to 0.3% of their mean in the wider gaps, and to 0.5% in the narrower. In one more it ended in another electronic state, and was 55% higher. A barrier that rests on an extended curve is rough. Searching 61 defects again, with three times the random moves, found a lower state at 7 of their 183 stable charges (4%).", "definitions": "Q is the mass-weighted distance along the straight line from the higher charge's minimum (x = 0) to the lower's (x = 1). A charge's relaxation energy is its energy at the other's structure above its own minimum. Its phonon energy is from the cell's curvature along Q about that minimum, and its Huang–Rhys factor counts the phonons in its relaxation. A barrier on the curves is the least classical energy at which the two states meet, with the carrier at its band's edge. Tunnelling or a crossing off the line can make a real activation energy far lower, and a repulsive centre's field adds to it. Marcus's is (released − λ)²/4λ, for the mean relaxation energy λ, where the two are within twofold. A capture is inverted if it releases more than the final charge's relaxation energy. Light's energies are vertical ones, between the level and that band's edge. They're given where they lie in the gap and both charges keep the carrier on the defect, and don't show that it glows. A width is at half height, for a Gaussian. It takes one vibration along the line for all those in the cell, and so is narrower than they would give wherever soft and stiff ones both take part. A cross-section is for direct capture by many phonons alone, into one final structure, and is the coefficient over √(3kT/m), with the density-of-states mass. It leaves out capture through excited or hydrogen-like states, other vibrations, Auger capture and light, so a real one can be far larger. The carrier is taken to be in its band, though many oxides trap holes by themselves. A host's atom between the sites, with an empty site beside it, has sometimes just swung aside by about 1 Å, with its bonds whole. A small v is a vacancy.", "notes_with_values_in_HSE06_unless_they_name_another_method": ["Some of these results are doubtful; see the notes after them."], "band_gap_eV": {"HSE06": 8.11, "DD-r²SCAN": 10.15, "HISS": 9.45, "r²SCAN": 7.15}, "level_above_valence_band_eV": {"HSE06": 5.12, "DD-r²SCAN": 6.24, "HISS": 5.84, "r²SCAN": 4.21}, "distance_between_the_minima_u½Å": {"HSE06": 3.08, "DD-r²SCAN": 3.25, "HISS": 3.23, "r²SCAN": 2.97}, "longest_move_of_an_atom_Å": {"HSE06": 0.55, "DD-r²SCAN": 0.59, "HISS": 0.58, "r²SCAN": 0.52}, "part_of_each_relaxation_energy_from_ions_beyond_the_cell_eV": 0.39, "states": [{"charge": 0, "net_spin_μB": 1, "structure_in_HSE06": "One C lies 0.88 Å from a 6-fold site of Al, with 3 O at 1.33 to 1.41 Å. One La lies 0.62 Å from a 6-fold site of Al, with 10 O at 2.11 to 2.97 Å. Those two atoms are 3.17 Å apart.", "relaxation_energy_eV": {"HSE06": 2.45, "DD-r²SCAN": 2.7, "HISS": 2.76, "r²SCAN": 2.15}, "phonon_energy_meV": {"HSE06": 87, "DD-r²SCAN": 90, "HISS": 93, "r²SCAN": 79}, "Huang_Rhys_factor": {"HSE06": 27.0, "DD-r²SCAN": 29.0, "HISS": 29.0, "r²SCAN": 26.0}}, {"charge": -1, "net_spin_μB": 0, "structure_in_HSE06": "One C lies 0.68 Å from a 6-fold site of Al, with 2 O at 1.33 to 1.35 Å and 1 La at 2.94 Å. One La lies 0.67 Å from a 6-fold site of Al, with 10 O at 2.12 to 3.01 Å and 1 C at 2.94 Å. Those two atoms are 2.94 Å apart.", "relaxation_energy_eV": {"HSE06": 2.3, "DD-r²SCAN": 2.54, "HISS": 2.46, "r²SCAN": 2.34}, "phonon_energy_meV": {"HSE06": 52, "DD-r²SCAN": 52, "HISS": 53, "r²SCAN": 52}, "Huang_Rhys_factor": {"HSE06": 40.0, "DD-r²SCAN": 45.0, "HISS": 43.0, "r²SCAN": 41.0}}], "electron_capture": {"reaction": "C_Al–La_Al(0) + e⁻ → C_Al–La_Al(-1)", "centre": "neutral", "energy_released_eV": {"HSE06": 2.99, "DD-r²SCAN": 3.91, "HISS": 3.61, "r²SCAN": 2.94}, "Marcus's_barrier_eV": {"HSE06": 0.04, "DD-r²SCAN": 0.16, "HISS": 0.1, "r²SCAN": 0.05}, "emitted_light_eV": {"HSE06": 0.7, "DD-r²SCAN": 1.37, "HISS": 1.15, "r²SCAN": 0.61}, "its_width_at_0_K_eV": {"DD-r²SCAN": 0.67, "HISS": 0.66}, "absorbed_light_that_frees_the_carrier_eV": {"HSE06": 5.44, "DD-r²SCAN": 6.6, "HISS": 6.36, "r²SCAN": 5.1}, "doubts_on_the_cross_section": "With the coupling at C_Al–La_Al(0) instead, HSE06 gives 2.1e-16 cm².", "direct_multiphonon_cross_section_at_300_K_cm²": {"HSE06": 2.5e-15, "DD-r²SCAN": 1.3e-17, "HISS": 9.2e-17, "r²SCAN": 4e-15}, "its_range_among_the_hybrids_in_decades": 2.3, "in_HSE06": {"coupling_eV_per_u½Å": 0.057, "coupling_taken_at": "C_Al–La_Al(-1)", "Sommerfeld_factor_at_300_K": 1.0, "coefficient_at_300_K_cm³_per_s": 4.7e-08, "cross_section_cm²": {"150 K": 3.3e-15, "450 K": 2.4e-15}, "its_activation_energy_near_300_K_eV": -0.01}}, "hole_capture": {"reaction": "C_Al–La_Al(-1) + h⁺ → C_Al–La_Al(0)", "centre": "attractive", "energy_released_eV": {"HSE06": 5.12, "DD-r²SCAN": 6.24, "HISS": 5.84, "r²SCAN": 4.21}, "barrier_on_the_curves_eV": {"HSE06": "over 2.5", "DD-r²SCAN": "not found, as the level stops moving", "HISS": "not found, as too few points count"}, "Marcus's_barrier_eV": {"HSE06": 0.8, "DD-r²SCAN": 1.25, "HISS": 1.0, "r²SCAN": 0.43}, "emitted_light_eV": {"HSE06": 2.67, "DD-r²SCAN": 3.55, "HISS": 3.08, "r²SCAN": 2.05}, "its_width_at_0_K_eV": {"HSE06": 0.65, "DD-r²SCAN": 0.66, "HISS": 0.66, "r²SCAN": 0.64}, "absorbed_light_that_frees_the_carrier_eV": {"HSE06": 7.42, "DD-r²SCAN": 8.78, "HISS": 8.29, "r²SCAN": 6.54}, "doubts_on_the_cross_section": "An attractive centre often captures much faster through its hydrogen-like states.", "direct_multiphonon_cross_section_at_300_K_cm²": {"HSE06": "under 1e-24", "r²SCAN": 8.5e-21}, "in_HSE06": {"coupling_eV_per_u½Å": 0.041, "coupling_taken_at": "C_Al–La_Al(0)", "Sommerfeld_factor_at_300_K": 15.0}}, "agreement_between_methods": {"the_level_lies": {"in the gap's upper half": "HSE06, DD-r²SCAN, HISS and r²SCAN"}, "the_lower_barrier_on_the_curves_is": {"the electron's": "HSE06 and r²SCAN"}, "the_electron's_capture_is": {"inverted": "HSE06, DD-r²SCAN, HISS and r²SCAN"}, "the_hole's_capture_is": {"inverted": "HSE06, DD-r²SCAN, HISS and r²SCAN"}, "range_of_λ_among_the_hybrids_as_percent_of_its_mean": 10}, "atoms_in_HSE06": {"orbital_that_takes_the_carrier": "By Löwdin's projections at x = 0.4 and one k-point, which can make like atoms differ, it has 64% on C1 (mostly p), 6% on O1 (mostly p), 6% on O3 (mostly p) and 5% on O2 (mostly p), and 1% on the half of the atoms that is furthest from the defect.", "bonds_and_near_distances_that_change_most_Å_from_0_to_-1": ["O3–C1 1.415 → 2.211", "C1–La1 3.168 → 2.936", "O3–Al2 2.106 → 1.883", "O3–Al1 1.970 → 1.787", "O2–Al4 2.293 → 2.113", "Al3–O1 2.105 → 1.968"], "columns": "atom | place at x = 0, in Å from the defect's middle | move to x = 1, in Å | moments at x = 0 and 1, in μB | Bader charges likewise", "nearest_atoms": ["C1 | 0.44 -1.43 0.53 | -0.38 0.00 -0.39 | 0.56 0.00 | 1.75 1.22", "La1 | -0.44 1.43 -0.53 | 0.01 -0.03 0.05 | 0.01 0.00 | 2.14 2.13", "O1 | 0.79 -0.35 -0.17 | 0.03 -0.07 -0.16 | 0.09 0.00 | -1.45 -1.49", "O3 | 1.13 -1.28 1.76 | 0.08 0.11 0.25 | 0.07 0.00 | -1.46 -1.66", "O4 | -2.53 1.50 -0.26 | 0.00 0.00 -0.01 | 0.00 0.00 | -1.61 -1.61", "O5 | 0.52 3.37 -0.27 | 0.00 -0.01 0.00 | 0.00 0.00 | -1.64 -1.64", "Al1 | 2.16 0.22 1.02 | -0.08 -0.14 0.07 | 0.01 0.00 | 2.58 2.58", "O6 | -1.17 -2.53 2.02 | 0.00 -0.04 0.04 | 0.03 0.00 | -1.69 -1.70", "Al2 | -0.51 -1.17 3.08 | 0.09 0.01 -0.12 | 0.01 0.00 | 2.59 2.59", "O7 | -2.20 -0.95 -0.35 | -0.11 0.01 -0.02 | 0.01 0.00 | -1.69 -1.68", "Al3 | 2.11 0.14 -1.73 | -0.01 -0.01 0.01 | 0.01 0.00 | 2.58 2.58", "Al4 | -0.45 -3.97 -1.64 | 0.03 0.02 0.01 | 0.00 0.00 | 2.58 2.59"]}, "curves_in_HSE06": {"columns": "x | Q in u½Å | the cell's energy in eV above its own minimum, of C_Al–La_Al(0) | of C_Al–La_Al(-1). Brackets mark a point that the curve leaves out, as one charge's electrons are changing their state there or before it, and a dash one that wasn't obtained.", "points": ["-0.40 | -1.23 | 2.672 | 5.956", "-0.32 | -0.99 | 1.453 | 4.483", "-0.23 | -0.71 | 0.621 | 3.340", "-0.18 | -0.55 | 0.343 | 2.886", "0.00 | 0.00 | 0.000 | 1.901", "0.20 | 0.62 | 0.209 | 1.338", "0.40 | 1.23 | 0.608 | 0.871", "0.60 | 1.85 | 1.051 | 0.431", "0.80 | 2.46 | 1.525 | 0.116", "1.00 | 3.08 | 2.052 | 0.000", "1.22 | 3.76 | 2.740 | 0.158", "1.43 | 4.41 | 3.526 | 0.610", "1.65 | 5.07 | 4.538 | 1.404", "1.88 | 5.77 | 5.860 | 2.595"]}, "host_crystal": {"primitive_cell_Å": ["-4.7596 0.0000 0.0000", "2.3798 -4.1219 0.0000", "-2.3798 1.3740 4.3321"], "supercell_matrix": [[-2, -3, -1], [0, 2, -1], [3, 0, -1]], "nearest_image_Å": 12.7, "means_over_directions_in_r²SCAN": {"optical_permittivity": 3.1, "static_permittivity": 10.1, "mean_longitudinal_optical_phonon_meV": 108}, "masses_of_one_band_and_valley_in_HSE06": {"electron": {"density_of_states": 0.38, "harmonic_mean": 0.38}, "hole": {"density_of_states": 2.1, "harmonic_mean": 0.9}}}, "notes_on_the_results": {"notes_with_values_in_HSE06_unless_they_name_another_method": ["In HSE06 the bound on the hole's barrier holds only on this straight line. Two parabolas with the mean relaxation energy would cross at under half that height, so a bent path may be far lower.", "In DD-r²SCAN the level stops moving along the line before it reaches the valence band. An excited state, which an extended curve may follow, or other motions could still take it there, so this doesn't show that holes are captured slowly."]}, "run_times": ["HSE06 relaxation and search for lower electronic states in our DFT code, 3 runs (190 atoms): 22 to 25 s each on one H100.", "HSE06 in our DFT code: both charges' relaxations, the points of both curves, and the searches for lower electronic states (190 atoms): 175 s on one H100.", "HSE06 relaxation of the perfect supercell, and band edges in the primitive cell, in our DFT code (190 atoms): 22 s on one H200.", "HSE06 electron–phonon couplings with the band edges in our DFT code (190 atoms): 115 s on one H100.", "DD-r²SCAN in our DFT code: both charges' relaxations, the points of both curves, and the searches for lower electronic states (190 atoms): 257 s on one H100.", "DD-r²SCAN relaxation of the perfect supercell, and band edges in the primitive cell, in our DFT code (190 atoms): 14 s on one H200.", "HISS in our DFT code: both charges' relaxations, the points of both curves, and the searches for lower electronic states (190 atoms): 206 s on one H100.", "HISS relaxation of the perfect supercell, and band edges in the primitive cell, in our DFT code (190 atoms): 28 s on one H200.", "r²SCAN in our DFT code: both charges' relaxations, the points of both curves, and the searches for lower electronic states (190 atoms): 719 s on 32 vCPUs (Intel Xeon 6975P-C).", "r²SCAN relaxation of the perfect supercell, and band edges in the primitive cell, in our DFT code (190 atoms): 12 s on 32 vCPUs (AMD EPYC)."]}